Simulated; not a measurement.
{"material": "Cmcm LaRh(010) on Pnma TiB(210)", "family": "joints between two conductors", "design": {"substrate": "TiB", "film": "LaRh", "fit": 1}, "method": "One abrupt interface between two stoichiometric slabs in vacuum, at 0 K, with the film strained to the substrate. Each crystal was relaxed beforehand in r²SCAN+rVV10 in VASP. The learned potential PET-MAD ranked its faces and endings, and with D3 chose the arrangement, and but for a ferromagnet set the film's thinning and inner displacements and each slab's far face, which DFT holds as they are. r²SCAN+rVV10 in our DFT code (PAW, 480 eV, dipole correction) relaxed up to 6 Å on each side of the interface, and the same atoms of each slab alone, for up to three pairs of endings. The values are those of the pair with the highest work of separation less what its two cuts cost in the potential.", "check_against_measurements": {"summary": "The works were compared with published values for 30 pairs. The 6 pairs of solid elements, whose values rest on estimated surface energies, were 0.27 J/m² off (root mean square), but the 24 of a metal on a carbide, nitride or boride, mostly measured as liquid drops and then raised by 28% (the median by which the solid metals' calculated surface energies exceed their liquids' measured surface tensions), were 1.3 J/m² too high on average, and their differences hardly beat predicting none (1.15 against 1.26 J/m²). The work functions of 41 faces, nearly all of elements, were 0.31 eV off, and 0.11 eV too low on average. Works between other compounds, and the distance, are unchecked. About a fifth of the library was added after this comparison: most of its magnets, ordered alloys and semimetals, every crystal of over 24 atoms, and those with Pr, Nd or a noble gas.", "properties": {"work of separation": {"bar": "missed, with an error in a change of 1.18 J/m², against a bar of 0.45 and 1.44 for predicting no change", "least_change_taken_as_resolved": "1.45 J/m²"}, "contact potential": {"bar": "missed, with an error in a change of 0.41 eV, against a bar of 0.30 and 0.82 for predicting no change", "least_change_taken_as_resolved": "0.45 eV"}}}, "warnings": ["Nothing tests whether the two crystals would react, or whether this interface could be grown. Other faces, endings or oxygen contents can give very different values."], "substrate": {"formula": "TiB", "space_group": "Pnma", "lattice_lengths_A": [6.101, 3.047, 4.554], "face": "(210)", "cells_in_the_ending": 1, "outer_planes_before_relaxing": "Ti₂B₂, Ti₂B₂ at 0.7 Å, Ti₂B₂ at 2.2 Å, Ti₂B₂ at 2.9 Å", "bare_work_function_eV": 4.32}, "film": {"formula": "LaRh", "space_group": "Cmcm", "lattice_lengths_A": [3.966, 11.513, 4.098], "face": "(010)", "cells_in_the_ending": 1, "outer_planes_before_relaxing": "La, Rh at 0.6 Å, Rh at 2.6 Å", "bare_work_function_eV": 2.75}, "fit": "5 cells of LaRh(010) on 2 of TiB(210), with [201] along [1-20], in 78.5 Å² and 136 atoms; the film is strained by +0.5% and −3.8% in the plane and +2.8% along its normal", "values": {"work_of_separation_J_per_m2": 2.26, "shortest_distance_across_A": 2.2, "contact_potential_eV": -1.57}, "standard_errors": {}, "definitions": {"work_of_separation_J_per_m2": "The energy to part the interface into two relaxed slabs, with the film still strained.", "shortest_distance_across_A": "The shortest distance between an atom of the substrate and one of the film.", "contact_potential_eV": "The film's work function less the substrate's, on the bare faces that join."}, "search": ["the learned potential PET-MAD, with D3's dispersion, relaxed 32 placings, and has a work of separation of 2.70 J/m² for this one", "TiB ends, before relaxing and in one cell of its face, in Ti₂B₂, Ti₂B₂ at 0.7 Å, Ti₂B₂ at 2.2 Å, Ti₂B₂ at 2.9 Å", "LaRh ends, before relaxing and in one cell of its face, in La, Rh at 0.6 Å, Rh at 2.6 Å"], "other_endings": [], "bonding": "shortest distance across 2.20 Å (Rh–B, the film's atom first); contacts within 1.17 times their covalent radii and 0.7 Å of both atoms' shortest: Rh–B 3.8 per nm² at 2.20–2.32 Å, Rh–Ti 7.6 per nm² at 2.52–3.02 Å, La–B 7.6 per nm² at 2.59–3.01 Å, La–Ti 11.5 per nm² at 3.06–3.53 Å", "structure": {"cell_A": [[0.0, 8.623, 0.0], [-9.107, 0.0, 0.0], [0.0, 0.0, 35.84]], "symbols": "B B Ti Ti Ti Ti B B B B Ti Ti Ti Ti B B B B Ti Ti Ti Ti B B B B Ti Ti Ti Ti B B B B Ti Ti Ti Ti B B B B Ti Ti Ti Ti B B B B Ti Ti Ti Ti B B B B Ti Ti Ti Ti B B B B Ti Ti Ti Ti B B B B Ti Ti Ti Ti B B B B Ti Ti Ti Ti B B B B Ti Ti Ti Ti B B La Rh Rh La La Rh Rh La La Rh Rh La La Rh Rh La La Rh Rh La La Rh Rh La La Rh Rh La La Rh Rh La La Rh Rh La La Rh Rh La", "substrate_atoms": 96, "positions_from_the_learned_potential_A": [[-2.77, 4.7, 6.72], [-4.05, 0.39, 6.72], [-3.95, 6.72, 6.78], [-2.87, 2.41, 6.78], [-0.57, 4.13, 7.28], [-1.7, 8.44, 7.28], [-1.86, 6.06, 7.39], [-0.41, 1.75, 7.39], [-2.73, 6.9, 8.75], [-4.1, 2.58, 8.75], [-3.99, 0.23, 8.97], [-2.84, 4.54, 8.97], [-0.55, 6.25, 9.37], [-1.72, 1.94, 9.37], [-1.82, 8.23, 9.57], [-0.46, 3.92, 9.57], [-2.72, 0.42, 10.91], [-4.11, 4.73, 10.91], [-3.99, 2.39, 11.09], [-2.84, 6.7, 11.09], [-0.56, 8.4, 11.53], [-1.72, 4.09, 11.53], [-1.82, 1.75, 11.71], [-0.46, 6.07, 11.71], [-2.73, 2.57, 13.05], [-4.1, 6.88, 13.05], [-3.98, 4.55, 13.23], [-2.83, 0.23, 13.24], [-0.57, 1.93, 13.68], [-1.71, 6.24, 13.69], [-1.82, 3.9, 13.87], [-0.47, 8.22, 13.86], [-2.73, 4.72, 15.21], [-4.09, 0.42, 15.21], [-3.97, 6.71, 15.37], [-2.86, 2.39, 15.39], [-0.57, 4.08, 15.83], [-1.71, 8.41, 15.88], [-1.79, 6.05, 16.04], [-0.45, 1.74, 16.01], [-2.67, 6.85, 17.41], [-4.19, 2.58, 17.38], [-4.03, 0.23, 17.56], [-2.83, 4.5, 17.52], [-0.46, 6.23, 18.01], [-1.76, 1.93, 17.9], [-1.85, 8.22, 18.19], [-0.46, 3.88, 18.1], [-7.33, 4.7, 6.72], [-8.61, 0.39, 6.72], [-8.51, 6.72, 6.78], [-7.43, 2.41, 6.78], [-5.13, 4.13, 7.28], [-6.25, 8.44, 7.28], [-6.42, 6.06, 7.39], [-4.96, 1.75, 7.39], [-7.28, 6.9, 8.75], [-8.65, 2.58, 8.75], [-8.54, 0.23, 8.97], [-7.4, 4.54, 8.97], [-5.11, 6.25, 9.37], [-6.27, 1.94, 9.37], [-6.37, 8.23, 9.57], [-5.01, 3.92, 9.57], [-7.28, 0.42, 10.91], [-8.66, 4.73, 10.91], [-8.54, 2.39, 11.09], [-7.39, 6.7, 11.09], [-5.11, 8.4, 11.53], [-6.27, 4.09, 11.53], [-6.38, 1.75, 11.71], [-5.01, 6.07, 11.71], [-7.29, 2.57, 13.05], [-8.65, 6.88, 13.05], [-8.55, 4.54, 13.22], [-7.4, 0.24, 13.21], [-5.12, 1.94, 13.68], [-6.27, 6.25, 13.65], [-6.38, 3.9, 13.84], [-4.99, 8.22, 13.85], [-7.28, 4.72, 15.16], [-8.66, 0.41, 15.18], [-8.55, 6.7, 15.38], [-7.4, 2.39, 15.39], [-5.11, 4.11, 15.8], [-6.28, 8.42, 15.71], [-6.37, 6.07, 15.94], [-5.03, 1.76, 16.03], [-7.22, 6.9, 17.28], [-8.66, 2.55, 17.37], [-8.52, 0.17, 17.46], [-7.36, 4.55, 17.39], [-5.08, 6.24, 17.81], [-6.36, 1.89, 18.02], [-6.29, 8.23, 17.85], [-5.12, 3.93, 18.06], [-6.89, 1.71, 29.12], [-0.51, 0.85, 28.53], [-5.97, 3.45, 26.48], [-8.71, 2.58, 25.93], [-5.93, 3.45, 23.39], [-8.73, 2.61, 22.9], [-6.81, 1.76, 20.83], [-0.38, 0.94, 20.46], [-1.42, 3.44, 29.12], [-4.15, 2.58, 28.53], [-0.5, 5.17, 26.48], [-3.24, 4.31, 25.93], [-0.56, 5.2, 23.38], [-3.2, 4.33, 22.68], [-1.52, 3.77, 19.99], [-4.11, 2.6, 20.33], [-5.06, 5.16, 29.12], [-7.8, 4.3, 28.53], [-4.15, 6.9, 26.48], [-6.89, 6.03, 25.93], [-4.18, 6.88, 23.43], [-6.87, 5.96, 22.75], [-5.23, 5.03, 20.03], [-7.91, 4.25, 20.42], [-8.71, 6.89, 29.12], [-2.33, 6.03, 28.53], [-7.79, 8.62, 26.48], [-1.42, 7.76, 25.93], [-7.79, 8.58, 23.45], [-1.46, 7.82, 22.8], [-8.9, 6.84, 20.62], [-2.58, 6.25, 20.36], [-3.24, 8.61, 29.12], [-5.98, 7.75, 28.53], [-2.33, 1.72, 26.48], [-5.06, 0.86, 25.93], [-2.34, 1.75, 23.39], [-4.88, 0.75, 22.72], [-3.04, 0.22, 20.1], [-6.2, 7.76, 20.4]], "relaxed_positions_A": [[-2.77, 4.7, 6.72], [-4.05, 0.39, 6.72], [-3.95, 6.72, 6.78], [-2.87, 2.41, 6.78], [-0.57, 4.13, 7.28], [-1.7, 8.44, 7.28], [-1.86, 6.06, 7.39], [-0.41, 1.75, 7.39], [-2.73, 6.9, 8.75], [-4.1, 2.58, 8.75], [-3.99, 0.23, 8.97], [-2.84, 4.54, 8.97], [-0.55, 6.25, 9.37], [-1.72, 1.94, 9.37], [-1.82, 8.23, 9.57], [-0.46, 3.92, 9.57], [-2.72, 0.42, 10.91], [-4.11, 4.73, 10.91], [-3.99, 2.39, 11.09], [-2.84, 6.7, 11.09], [-0.56, 8.4, 11.53], [-1.72, 4.09, 11.53], [-1.82, 1.75, 11.71], [-0.46, 6.07, 11.71], [-2.73, 2.57, 13.05], [-4.1, 6.88, 13.05], [-3.99, 4.54, 13.23], [-2.83, 0.23, 13.23], [-0.56, 1.93, 13.67], [-1.71, 6.24, 13.68], [-1.82, 3.9, 13.88], [-0.46, 8.21, 13.87], [-2.73, 4.72, 15.22], [-4.1, 0.42, 15.22], [-3.97, 6.71, 15.38], [-2.85, 2.4, 15.42], [-0.58, 4.08, 15.85], [-1.71, 8.4, 15.88], [-1.8, 6.05, 16.05], [-0.46, 1.74, 16.02], [-2.67, 6.86, 17.41], [-4.19, 2.59, 17.4], [-4.01, 0.22, 17.57], [-2.85, 4.5, 17.54], [-0.46, 6.22, 17.99], [-1.75, 1.94, 17.92], [-1.83, 8.25, 18.19], [-0.46, 3.9, 18.13], [-7.33, 4.7, 6.72], [-8.61, 0.39, 6.72], [-8.51, 6.72, 6.78], [-7.43, 2.41, 6.78], [-5.13, 4.13, 7.28], [-6.25, 8.44, 7.28], [-6.42, 6.06, 7.39], [-4.96, 1.75, 7.39], [-7.28, 6.9, 8.75], [-8.65, 2.58, 8.75], [-8.54, 0.23, 8.97], [-7.4, 4.54, 8.97], [-5.11, 6.25, 9.37], [-6.27, 1.94, 9.37], [-6.37, 8.23, 9.57], [-5.01, 3.92, 9.57], [-7.28, 0.42, 10.91], [-8.66, 4.73, 10.91], [-8.54, 2.39, 11.09], [-7.39, 6.7, 11.09], [-5.11, 8.4, 11.53], [-6.27, 4.09, 11.53], [-6.38, 1.75, 11.71], [-5.01, 6.07, 11.71], [-7.29, 2.57, 13.05], [-8.65, 6.88, 13.05], [-8.56, 4.53, 13.22], [-7.4, 0.22, 13.21], [-5.11, 1.93, 13.68], [-6.27, 6.24, 13.65], [-6.39, 3.9, 13.85], [-4.99, 8.22, 13.86], [-7.29, 4.72, 15.17], [-8.66, 0.41, 15.19], [-8.56, 6.7, 15.4], [-7.4, 2.39, 15.4], [-5.12, 4.11, 15.83], [-6.28, 8.42, 15.73], [-6.38, 6.07, 15.96], [-5.03, 1.75, 16.04], [-7.23, 6.9, 17.29], [-8.67, 2.54, 17.39], [-8.53, 0.16, 17.47], [-7.35, 4.53, 17.41], [-5.09, 6.25, 17.85], [-6.38, 1.88, 18.01], [-6.29, 8.23, 17.9], [-5.17, 3.94, 18.1], [-6.89, 1.75, 29.29], [-0.51, 0.89, 28.7], [-5.97, 3.49, 26.65], [-8.71, 2.62, 26.1], [-5.93, 3.51, 23.5], [-8.74, 2.65, 22.98], [-6.79, 1.78, 21.0], [-0.28, 0.97, 20.45], [-1.42, 3.48, 29.29], [-4.16, 2.62, 28.7], [-0.51, 5.21, 26.65], [-3.24, 4.35, 26.1], [-0.57, 5.21, 23.48], [-3.26, 4.36, 22.76], [-1.5, 3.72, 20.06], [-4.12, 2.61, 20.33], [-5.07, 5.2, 29.29], [-7.8, 4.34, 28.7], [-4.15, 6.94, 26.65], [-6.89, 6.07, 26.1], [-4.15, 6.94, 23.52], [-6.88, 6.03, 22.85], [-5.14, 5.12, 20.1], [-7.87, 4.3, 20.42], [-8.71, 6.93, 29.29], [-2.34, 6.07, 28.7], [-7.79, 8.66, 26.65], [-1.42, 7.79, 26.1], [-7.81, 8.62, 23.57], [-1.44, 7.83, 22.88], [-8.89, 6.86, 20.76], [-2.54, 6.27, 20.35], [-3.25, 8.65, 29.29], [-5.98, 7.79, 28.7], [-2.33, 1.76, 26.65], [-5.07, 0.9, 26.1], [-2.34, 1.77, 23.48], [-4.92, 0.82, 22.87], [-2.98, 0.27, 20.1], [-6.19, 7.78, 20.44]], "largest_force_eV_per_A": 0.059}, "run_times": ["structure search with the learned potential PET-MAD and D3 (136 atoms): 254 s on 16 vCPUs (AMD EPYC).", "r²SCAN+rVV10 relaxation of a slab in our DFT code, 2 runs (96 to 136 atoms): 60 to 191 s each on 16 vCPUs (AMD EPYC).", "r²SCAN+rVV10 single point of a slab in our DFT code, 2 runs (96 to 136 atoms): 61 to 255 s each on 16 vCPUs (AMD EPYC).", "r²SCAN+rVV10 relaxation of a slab in our DFT code (40 atoms): 145 s on 16 vCPUs (Intel Xeon).", "r²SCAN+rVV10 single point of a slab in our DFT code (40 atoms): 129 s on 16 vCPUs (AMD EPYC)."]}